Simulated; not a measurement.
{"formula": "Co3Pt12Cu", "space_group": "P4/mmm", "property": "relaxed structure and formation energy", "method": {"name": "r²SCAN", "program": "our DFT code", "known_error": "On magnetic metals in our tests, it missed measured formation enthalpies by 0.08 eV per atom and volumes by 2% on average. Its competing phases and elements may have used any of our builds. Put on one zero, their energies agreed within 0.13 meV per atom in nine of ten, but about one magnetic run in fifty ended in another state."}, "notes": ["A learned potential took the relaxation's first steps, and DFT finished it. No distortion of lower symmetry was looked for, except any that an order of spins or orbitals brings, so the crystal may be unstable against one.", "The values with spin–orbit coupling rest on a further run, with no atom moved and the spins started along c. All the others leave it out. In our tests on six compounds, our DFT code and VASP differed by 0.01 eV per atom on average in the coupling's effect on the formation energy.", "The hull is built from a list of measured and predicted phases of these elements, in the same method. Most of those were relaxed by a learned potential and then loosely by DFT, which in a few left the potential's cell as it was.", "In our tests the cohesive energies of 22 transition metals missed by 0.4 eV per atom on average, and a compound carries its elements' errors in proportion.", "The states at the Fermi level are averaged over about 0.1 eV.", "A label such as Co1 counts that element's sites, in the structure's order.", "The formation energy is relative to ferromagnetic fcc Co (lower in r²SCAN than its usual form), fcc Pt and fcc Cu.", "Our list of phases has no other structure of this formula, so none was compared.", "r²SCAN puts the magnetic metals Cr, Fe and Co too low in energy beside many of their compounds, so one that has been made can seem unstable, most of all where that element is among its competing phases. In our tests, the formation energies of CoSb, Co₂P, Zr₂Co, HfCo₂, FeGe, FeSi and Cr₃Si lay about 0.1 to 0.2 eV per atom above measured ones, but those of Pt's alloys with Cr or Fe (CrPt₃, FePt, FePt₃ and Fe₃Pt) lay about as far below.", "r²SCAN can give a metal moments that are too large, or that the real one lacks, and can choose the wrong order."], "caution": "Some of these results are doubtful; see the notes after them.", "structure": {"cell": {"a": 3.871, "c": 15.455}, "sites": [["Co", "1a", 0, 0, 0], ["Co", "2g", 0, 0, 0.2512], ["Pt", "1c", 0.5, 0.5, 0], ["Pt", "1d", 0.5, 0.5, 0.5], ["Pt", "2h", 0.5, 0.5, 0.2501], ["Pt", "4i", 0, 0.5, 0.1252], ["Pt", "4i", 0, 0.5, 0.3747], ["Cu", "1b", 0, 0, 0.5]], "relaxed_in": "r²SCAN", "before_relaxation": {"source": "a calculated one from the Alexandria database", "space_group": "P4/mmm", "cell": {"a": 3.891, "c": 15.596}, "sites": [["Co", "1a", 0, 0, 0], ["Co", "2g", 0, 0, 0.2506], ["Pt", "1c", 0.5, 0.5, 0], ["Pt", "1d", 0.5, 0.5, 0.5], ["Pt", "2h", 0.5, 0.5, 0.2493], ["Pt", "4i", 0, 0.5, 0.1248], ["Pt", "4i", 0, 0.5, 0.3737], ["Cu", "1b", 0, 0, 0.5]]}}, "values": {"formation_energy_eV_per_atom": -0.135, "energy_above_hull_meV_per_atom": 0, "cohesive_energy_eV_per_atom": 5.53, "band_gap_eV": 0.0, "states_at_fermi_level_per_eV_per_atom": 0.85, "unenhanced_sommerfeld_coefficient_mJ_per_K2_per_mol_of_atoms": 2.0, "density_g_per_cm3": 18.51, "volume_Å3_per_atom": 14.48, "magnetic_order": "ferromagnetic", "kind_of_order_is_decided_in_this_method": false, "net_moment_μB_per_formula_unit": 9.2, "formation_energy_with_spin_orbit_eV_per_atom": -0.121, "band_gap_with_spin_orbit_eV": 0.0, "states_at_fermi_level_with_spin_orbit_per_eV_per_atom": 0.85, "dimensions_of_bonding": 3, "is_polar": false, "nearest_neighbours_Å": {"Co–Pt": 2.72, "Pt–Pt": 2.73, "Pt–Cu": 2.74}, "neighbours": {"Co1 and Co2": "12 Pt at 2.72 to 2.75 Å [cuboctahedron]", "Pt1, Pt3 and Pt4": "8 Pt at 2.73 to 2.74 Å and 4 Co at 2.74 to 2.75 Å [cuboctahedron]", "Pt2": "4 Cu at 2.74 Å and 8 Pt at 2.74 Å [cuboctahedron]", "Pt5": "2 Co at 2.72 Å, 8 Pt (2 at 2.73 and 6 at 2.74 Å) and 2 Cu at 2.74 Å [cuboctahedron]", "Cu": "12 Pt at 2.74 Å [cuboctahedron]"}, "shortest_distances_of_other_pairs_Å": {"Co–Cu": 3.84, "Co–Co": 3.87, "Cu–Cu": 3.87}, "lowest_mixture_of_other_formulas": [{"formula": "Co2Pt9Cu", "space_group": "P4/mmm", "share_of_atoms": 0.75, "formation_energy_eV_per_atom": -0.136, "structure_is_from": "Alexandria"}, {"formula": "Co2Pt7", "space_group": "Fmmm", "share_of_atoms": 0.188, "formation_energy_eV_per_atom": -0.123, "structure_is_by_analogy": true}, {"formula": "CoPt2", "space_group": "I4/mmm", "share_of_atoms": 0.062, "formation_energy_eV_per_atom": -0.152, "structure_is_from": "Alexandria"}], "energy_above_that_mixture_meV_per_atom": -1}, "notes_on_the_results": {"notes": ["The relaxed crystal is itself among the listed phases, one from Alexandria.", "The magnetic order is undecided, since the lowest states are too close to rank with confidence."]}, "run_times": {"relaxation_and_ground_state": ["The learned potential PET-OMat, first guess at the structure, which DFT may not use (16 atoms): 12 s on 4 vCPUs (AMD EPYC).", "Our DFT code, r²SCAN single point, 4 runs (16 atoms): from 22 s (243 k-points, light settings) to 48 s (200 k-points, spin-polarised, light settings) on 4 vCPUs (Intel Xeon), summing to 2.3 min.", "Our DFT code, r²SCAN single point, 17 runs (spin-polarised): from 17 s (16 atoms, 243 k-points, light settings) to 9.7 min (64 atoms, 64 k-points, light settings) on 16 vCPUs (Intel Xeon), summing to 24 min.", "Our DFT code, r²SCAN relaxation, 4 runs (spin-polarised): from 32 s (16 atoms, 196 k-points, 5 steps) to 3.8 min (32 atoms, 576 k-points, 4 steps) on 16 vCPUs (Intel Xeon), summing to 7.8 min.", "Our DFT code, r²SCAN single point, 2 runs (32 atoms, 100 k-points, spin-polarised, light settings): 67 to 71 s each on 16 vCPUs (Intel Xeon).", "Our DFT code, r²SCAN single point with band energies (16 atoms, 1,152 k-points, bands at 111 k-points, spin-polarised): 83 s on 16 vCPUs (Intel Xeon).", "Our DFT code, r²SCAN single point with density of states (16 atoms, 98 k-points, 784-point k-mesh for the density of states, spin-polarised): 22 s on 16 vCPUs (Intel Xeon).", "Our DFT code, r²SCAN+SOC single point with density of states (16 atoms, 98 k-points, 784-point k-mesh for the density of states): 2.3 min on 16 vCPUs (Intel Xeon).", "Together these used 10 vCPU-hours."]}}